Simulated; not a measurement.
{"formula": "CsNi2F6", "space_group": "Fd-3m", "property": "phonon spectrum", "method": {"name": "harmonic phonons by finite displacements in r²SCAN+U", "program": "The DFT code for the forces and phonopy 4.13 for the interpolation, with our own scripts for the force constants and sums", "known_error": "In our tests on crystals that r²SCAN makes magnetic metals, the highest optical frequency at Γ, without any longitudinal shift, was typically 4% from the measured one and at worst 19% (12 crystals), but it gave a stable ferromagnet (hcp Co) a large imaginary mode in two programs."}, "notes": ["The force constants are from frozen waves at 5 distinct wavevectors, on a superlattice that is at least 14 Å across. The softest waves were calculated again with more k-points.", "Its magnetic state has less symmetry than its space group, as has any distortion that comes with it, which can split modes, and where it makes two kinds of one named point, the softer is listed.", "The electrons are smeared by 0.15 eV, which weakens any anomaly that comes from the Fermi surface.", "The sums over the modes are given whether or not the crystal survives to each temperature, and leave out anharmonicity, thermal expansion, the electrons' part and the spins' part.", "The k-points can move a metal's low modes far: in our tests a denser mesh raised one by half in one metal, and made a large imaginary one real in another.", "The spectrum is that of this magnetic state, and weak moments that the real metal lacks could hide an instability.", "An instability that the Fermi surface causes between the calculated wavevectors could be missed, as could a weak one to a uniform strain.", "The Debye temperature is that of a Debye spectrum with the same mean frequency, and can lie far from the usual one, which rests on the sound waves.", "The dispersion's lines are in the reciprocal axes of the conventional cell, and run from Γ up to the wave that doubles the primitive cell. A point with * is interpolated, which is least sure for the lowest branches, and can make a real mode imaginary. The moments make some equivalent directions unlike. Each line is only one of those, and its indices don't say which.", "The remaining notes are on the crystal's structure and ground state.", "r²SCAN+U can choose the wrong magnetic order, or give one to a crystal that really has none."], "caution": "Some of these results are doubtful; see the notes after them.", "structure": {"origin_choice": 2, "cell": {"a": 10.156}, "sites": [["Cs", "8a", 0.125, 0.125, 0.125], ["Ni", "16d", 0.5, 0.5, 0.5], ["F", "48f", 0.4319, 0.125, 0.125]], "relaxed_in": "r²SCAN+U (U = 2.4 eV on Ni)", "starting_structure": "a calculated one from the Materials Project"}, "values": {"has_imaginary_modes": false, "highest_frequency_cm-1": 529, "optical_frequencies_at_gamma_cm-1": [53, 54, 54, 55, 55, 55, 94, 94, 94, 147, 147, 147, 160, 160, 162, 162, 163, 199, 199, 214, 214, 214, 217, 218, 220, 235, 235, 235, 241, 242, 242, 276, 276, 276, 310, 339, 350, 355, 355, 356, 399, 399, 399, 414, 414, 512, 512, 512, 529, 529, 529], "frequencies_at_zone_boundary_cm-1": {"X": [31, 32, 47, 47, 50, 50, 53, 53, 103, 103, 131, 131, 141, 141, 145, 145, 155, 155, 175, 176, 176, 176, 197, 198, 226, 226, 248, 248, 264, 264, 270, 270, 275, 275, 288, 288, 305, 305, 310, 310, 342, 342, 412, 412, 444, 445, 453, 455, 458, 460, 472, 473, 522, 522], "L": [41, 41, 46, 52, 52, 58, 66, 66, 90, 97, 98, 119, 120, 120, 146, 146, 171, 173, 174, 174, 195, 195, 202, 202, 215, 218, 227, 235, 243, 243, 259, 259, 268, 293, 295, 295, 304, 309, 322, 322, 331, 331, 407, 407, 408, 446, 449, 450, 464, 465, 471, 517, 518, 529]}, "dispersion_cm-1": {"(ζ, 0, 0)": {"ζ = 0": [0, 0, 0, 53, 54, 54, 55, 55, 55, 94, 94, 94, 147, 147, 147, 160, 160, 162, 163, 163, 199, 199, 214, 214, 214, 217, 218, 220, 235, 235, 235, 241, 241, 242, 276, 276, 276, 310, 339, 350, 355, 355, 356, 399, 399, 399, 414, 414, 512, 512, 513, 529, 529, 529], "ζ = 1/2*": [32, 32, 47, 51, 51, 52, 62, 62, 88, 88, 89, 124, 138, 138, 146, 151, 160, 172, 176, 180, 181, 185, 186, 186, 231, 232, 235, 246, 246, 248, 266, 266, 268, 278, 280, 283, 283, 286, 315, 315, 348, 348, 394, 410, 410, 412, 412, 423, 496, 502, 503, 512, 523, 524], "ζ = 1": [31, 32, 47, 47, 50, 50, 53, 53, 103, 103, 131, 131, 141, 141, 145, 145, 155, 155, 175, 176, 176, 176, 197, 198, 226, 226, 248, 248, 264, 264, 270, 270, 275, 275, 288, 288, 305, 305, 310, 310, 342, 342, 412, 412, 444, 445, 453, 455, 458, 460, 472, 473, 522, 522]}, "(ζ, ζ, 0)": {"ζ = 0": [0, 0, 0, 53, 54, 54, 55, 55, 55, 94, 94, 94, 147, 147, 147, 160, 160, 162, 163, 163, 199, 199, 214, 214, 214, 217, 218, 220, 235, 235, 235, 241, 241, 242, 276, 276, 276, 310, 339, 350, 355, 355, 356, 399, 399, 399, 414, 414, 512, 512, 513, 529, 529, 529], "ζ = 1/2*": [38, 40, 46, 50, 52, 57, 66, 77, 82, 95, 99, 110, 136, 136, 140, 154, 155, 168, 168, 175, 194, 194, 198, 203, 216, 236, 237, 237, 244, 250, 260, 260, 267, 277, 285, 289, 301, 304, 310, 322, 350, 370, 389, 400, 413, 421, 422, 454, 463, 499, 500, 504, 512, 524], "ζ = 1": [31, 32, 47, 47, 50, 50, 53, 53, 103, 103, 131, 131, 141, 141, 145, 145, 155, 155, 175, 176, 176, 176, 197, 198, 226, 226, 248, 248, 264, 264, 270, 270, 275, 275, 288, 288, 305, 305, 310, 310, 342, 342, 412, 412, 444, 445, 453, 455, 458, 460, 472, 473, 522, 522]}, "(ζ, ζ, ζ)": {"ζ = 0": [0, 0, 0, 53, 54, 54, 55, 55, 55, 94, 94, 94, 147, 147, 147, 160, 160, 162, 163, 163, 199, 199, 214, 214, 214, 217, 218, 220, 235, 235, 235, 241, 241, 242, 276, 276, 276, 310, 339, 350, 355, 355, 356, 399, 399, 399, 414, 414, 512, 512, 513, 529, 529, 529], "ζ = 1/4*": [32, 32, 44, 52, 52, 54, 60, 60, 82, 92, 100, 101, 128, 129, 153, 154, 157, 168, 180, 180, 186, 186, 202, 202, 216, 223, 232, 238, 239, 241, 254, 255, 273, 273, 273, 285, 286, 293, 315, 327, 349, 350, 391, 403, 403, 415, 415, 419, 497, 504, 505, 520, 521, 529], "ζ = 1/2": [41, 41, 46, 52, 52, 58, 65, 65, 90, 98, 98, 119, 120, 120, 145, 146, 171, 173, 174, 174, 195, 195, 202, 202, 215, 218, 227, 237, 243, 243, 259, 259, 268, 293, 295, 295, 304, 309, 321, 322, 331, 331, 407, 407, 408, 447, 448, 449, 466, 466, 470, 518, 518, 529]}}, "density_of_states": {"bin_width_cm-1": 40, "percent_of_modes": [3, 12, 6, 10, 12, 8, 12, 9, 5, 2, 8, 4, 7, 2]}, "mean_frequency_cm-1": 247, "mean_frequency_by_element_cm-1": {"Cs": 50, "Ni": 283, "F": 268}, "debye_temperature_of_the_mean_frequency_K": 474, "widest_gap_cm-1": 0, "zero_point_energy_meV_per_atom": 46.0, "vibrational_free_energy_meV_per_atom": {"50 K": 45, "100 K": 42, "200 K": 27, "298 K": 3, "600 K": -112, "1000 K": -322}, "vibrational_entropy_J_per_K_mol_atoms": {"50 K": 3.5, "100 K": 9.2, "200 K": 19.7, "298 K": 27.8, "600 K": 44.0, "1000 K": 56.4}, "isochoric_heat_capacity_J_per_K_mol_atoms": {"50 K": 5.4, "100 K": 11.5, "200 K": 18.7, "298 K": 21.6, "600 K": 24.0, "1000 K": 24.6}, "isochoric_specific_heat_at_298_K_J_per_g_K": 0.534, "mean_on_site_force_constant_N_per_m": {"Cs": 22, "Ni": 341, "F": 99}, "rms_displacement_along_one_axis_at_298_K_Å": {"Cs": 0.159, "Ni": 0.078, "F": 0.123}, "rms_displacement_along_one_axis_at_0_K_Å": {"Cs": 0.052, "Ni": 0.038, "F": 0.067}}, "ground_state": {"method": "r²SCAN+U", "program": "dft", "energy_above_hull_meV_per_atom": 0, "magnetic_order": "ferromagnetic"}, "notes_on_the_results": {"notes": ["The zone's boundary is listed only where a wave doubles the cell. The softest mode there has 53% of its kinetic energy on Cs, 33% on F and 14% on Ni, and moves the atoms mostly across the wavevector.", "The spectrum has no gap wider than 6 cm⁻¹.", "It's calculated as a metal, without LO–TO splitting, so if the real crystal has a gap, the top of each band of modes may be too low.", "The forces are those of its calculated ferromagnetic order at 0 K.", "The remaining notes are on the crystal's structure and ground state.", "The crystal's relaxation began in space group Imma with 18 atoms in the primitive cell, and ended within 0.03 Å of the higher symmetry of space group Fd-3m.", "The crystal comes out as a metal with its U, which suits insulators: a U favours moments, and an order of charges or orbitals that would open a gap can be missed."]}, "run_times": {"this_property": ["r²SCAN+U single point, 102 runs (spin-polarised): from 14 s (18 atoms, 6×6×6 k-mesh) to 6.0 min (36 atoms, 256 k-points) on 16 vCPUs, summing to 4.2 h.", "phonopy, phonon spectrum and thermal properties from given force constants (18 atoms): 3 s on 4 vCPUs (AMD EPYC).", "phonopy, phonon density of states from given force constants (18 atoms): 2 s on 4 vCPUs (AMD EPYC).", "phonopy, phonon dispersion from given force constants (18 atoms): 2 s on 4 vCPUs (AMD EPYC).", "Together these used 67 vCPU-hours."]}}